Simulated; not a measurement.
{"formula": "Na2Al2O(BO3)2", "space_group": "Cc", "property": "refractive index and optical absorption", "method": {"name": "r²SCAN by independent particles, moved to HSE06's gap, without excitons, local fields, phonons or spin–orbit coupling", "program": "dft", "known_error": "In our tests on 54 crystals with direct gaps over 1.2 eV, it missed the refractive index measured below the gap by 3% on average, while Abbe numbers were about a quarter too high, and absorption near the edge was often only half the measured."}, "notes": ["The onsets share the error of HSE06's gap. In our tests on 19 crystals other than halides to which it gave over 6 eV, HSE06 missed the measured gap, mostly an edge of absorption, by 0.65 eV on average, and was usually too narrow.", "The remaining notes are on the crystal's structure and ground state.", "The gap in r²SCAN is typically 20 to 30% too narrow, by our tests."], "values": {"refractive_index_at_long_wavelengths": 1.54, "electronic_permittivity": 2.36, "refractive_index_at_589_nm": 1.55, "refractive_index_at_589_nm_by_polarisation": {"nearly perpendicular to the ab plane": 1.51, "along b": 1.56, "at 3° from a": 1.57}, "birefringence_at_long_wavelengths": 0.053, "birefringence_at_589_nm": 0.055, "abbe_number": 71, "onset_of_direct_absorption_at_1_per_μm_eV": 7.09, "onset_above_band_gap_eV": 0.74, "onset_of_direct_absorption_at_10_per_μm_eV": 7.95, "direct_absorption_at_589_nm_per_μm": 0, "efficiency_of_an_ideal_solar_cell_0.5_μm_thick_by_direct_absorption_percent": 0.0}, "structure": {"cell": {"a": 4.797, "b": 8.293, "c": 15.072, "beta": 90.76}, "sites": [["Na", "4a", 0, 0.0069, 0], ["Na", "4a", 0.0242, 0.0079, 0.2491], ["Al", "4a", 0.0011, 0.3162, 0.3598], ["Al", "4a", 0.4711, 0.1555, 0.6385], ["B", "4a", 0.0269, 0.3498, 0.8942], ["B", "4a", 0.4838, 0.1909, 0.1034], ["O", "4a", 0.1546, 0.4979, 0.8863], ["O", "4a", 0.19, 0.2197, 0.9172], ["O", "4a", 0.2453, 0.1614, 0.3791], ["O", "4a", 0.2579, 0.2927, 0.5798], ["O", "4a", 0.3285, 0.3284, 0.1171], ["O", "4a", 0.3621, 0.0425, 0.1137], ["O", "4a", 0.4064, 0.1927, 0.749]], "relaxed_in": "r²SCAN", "starting_structure": "a calculated one from the Alexandria database"}, "ground_state": {"method": "r²SCAN", "program": "dft", "energy_above_hull_meV_per_atom": 7, "magnetic_order": "none"}, "notes_on_the_results": {"notes": ["Every transition is moved up by 1.10 eV, which makes the least direct gap 6.52 eV, as in HSE06. The band gap in HSE06 is 6.35 eV, and without phonons nothing is absorbed between the two.", "The transition across r²SCAN's least direct gap, at Γ, is weak: its Kane energy 2|p|²/m is 0.19 eV, as a mean over polarisations. That is summed over the 2 transitions within about 0.03 eV of the lowest. The first transition at that point whose mean Kane energy is 1 eV or more lies 0.68 eV higher.", "Direct absorption that is under 1 per μm, but can still matter in a thick piece, begins at the least direct gap of 6.52 eV.", "Some polarisation reaches 1 per μm at 6.79 eV, and at 7.32 eV all of them do, a spread of 0.53 eV. The first polarisation lies along a and the last nearly perpendicular to the ab plane, 82° apart.", "Up to 14 eV, the mean ε₂, smoothed by 0.1 eV, has a peak of 2.7 at 10.6 eV."]}, "run_times": {"this_property": ["HSE06 single point with band energies (26 atoms, 30 k-points, bands at 5 k-points): 2.1 min on 16 vCPUs (Intel Xeon).", "r²SCAN single point with independent-particle optics (26 atoms, 60 k-points, 141 bands, k·p interpolation between the k-points): 72 s on 4 vCPUs (Intel Xeon).", "r²SCAN single point with independent-particle optics (26 atoms, 60 k-points, 1 k-point for the optics, 46 empty bands): 35 s on 4 vCPUs (Intel Xeon).", "Together these used 40 vCPU-minutes."]}}